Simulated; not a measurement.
{"formula": "BaZnAm2O5", "space_group": "I4/mcm", "property": "refractive index and optical absorption", "method": {"name": "r²SCAN by independent particles, moved to HSE06's gap, without excitons, local fields, phonons or spin–orbit coupling", "program": "dft"}, "notes": ["Optical spectrum by independent particles, in the DFT code with r²SCAN, without excitons, local fields, phonons or spin–orbit coupling. Every transition is moved up by 2.48 eV, which makes the least direct gap 2.60 eV, as in HSE06. That is also its band gap.", "The remaining notes are on the crystal's structure and ground state.", "Nearly all the compounds of Am from which the hull is built are copies of like elements' compounds, so a missing competing phase is likelier than usual.", "A partly filled 5f shell has several states in r²SCAN, and a calculation can end in one that is up to 0.1 eV per atom above the lowest, with another gap and another ranking of the magnetic orders. In our tests against measurement, r²SCAN bound trivalent americium too weakly, by about 0.8 eV for each Am atom, and tetravalent by 0.4. So it can make americium divalent where it really isn't.", "The ground state's moments on americium are the spins alone, without the orbital moments that spin–orbit coupling brings. In trivalent americium, the usual kind, the orbital moment cancels the spin, so americium may really have no moment.", "r²SCAN puts the filled 5f levels of americium too high and the empty ones too low, so the real gap may be much wider than r²SCAN's, as it was by 1.5 to 2 eV in our tests of three dioxides.", "With spin–orbit coupling a gap in r²SCAN is usually too narrow, so it needn't be nearer the real one than the gap without.", "r²SCAN can choose the wrong magnetic order, or give one to a crystal that really has none."], "caution": "Some of these results are doubtful; see the notes after them.", "structure": {"cell": {"a": 6.703, "c": 11.627}, "sites": [["Ba", "4a", 0, 0, 0.25], ["Zn", "4b", 0, 0.5, 0.25], ["Am", "8h", 0.1757, 0.6757, 0], ["O", "4c", 0, 0, 0], ["O", "16l", 0.1471, 0.6471, 0.3675]], "relaxed_in": "r²SCAN", "starting_structure": "a guess, made by putting other elements into another crystal's structure, with its cell estimated from like compounds, by learned potentials and a fit to DFT's volumes"}, "values": {"refractive_index_at_589_nm": null, "onset_of_direct_absorption_at_1_per_μm_eV": null}, "ground_state": {"method": "r²SCAN", "program": "dft", "energy_above_hull_meV_per_atom": 31, "magnetic_order": "ferromagnetic"}, "notes_on_the_results": {"notes": ["The unshifted direct gap is under 0.15 eV. The dipoles grow as one over that gap, and a shift doesn't shrink them, so the absorption near the edge can be far too high. So none of the figures in these notes is given as a value.", "The transition across r²SCAN's least direct gap, at Γ, is weak: its Kane energy 2|p|²/m is 0.04 eV, as a mean over polarisations (0.06 across c and 0.00 along c). No transition at that point up to 3.0 eV higher has a mean Kane energy of 1 eV. But absorption is strong just above that gap, from transitions at other k-points, so this one doesn't describe the edge, which is given no Kane energy.", "Averaged over polarisations, absorption reaches 1 per μm (10⁴ cm⁻¹) at 2.60 eV, which is at the band gap of 2.60 eV, and 10 per μm at 2.65 eV. At 589 nm (2.10 eV) there is none.", "Some polarisation reaches 1 per μm at 2.60 eV, and at 2.74 eV all of them do, a spread of 0.13 eV. By axis, it is first reached at 2.60 eV across c and 2.71 eV along c.", "Up to 10 eV, the mean ε₂, smoothed by 0.1 eV, has a peak of 7.1 at 3.1 eV.", "With the ions held, the mean permittivity is 5.20 in the static limit, for a long-wave index of 2.28 and a birefringence of 0.384. At 589 nm the mean refractive index is 2.52 (2.68 across c and 2.14 along c), with a birefringence of 0.700. The mean index rises by 0.5016 from 656 to 486 nm, for an Abbe number of 3.0, which doesn't count, since the crystal absorbs at or near those wavelengths.", "Sunlight (AM1.5G) offers 5.0 mA/cm² above the band gap of 2.60 eV, of which a film 500 nm thick on a mirror, with no reflection at its front, absorbs 5.0. With only the radiative loss of a perfect absorber with that gap, the film's efficiency would be 10.7%.", "The shift exceeds the gap that it corrects, so the strength of the absorption near the edge is uncertain. In a magnet one shift for all transitions is crude, and those within an ion's own shell, which colour many such crystals, are missing. Its magnetic order, with its orbitals, has less symmetry than the given structure, and so adds to any difference between polarisations. Domains, or warmth, would average that part out. With Am, spin–orbit coupling could lower the edge by anything from almost nothing to about 1.2 eV, and no value from this spectrum is corrected for that. If p, d or f levels of Am form a band edge, spin–orbit coupling mixes them, which can brighten a weak or forbidden transition, though not one that parity forbids, and can shrink the spread between polarisations. r²SCAN misplaces the f levels of Am, so the transitions from or to them are unreliable.", "The order of its spins splits polarisations that the given structure makes alike, so the spread of the onsets is unsure, and the birefringence may owe something to that order.", "The remaining notes are on the crystal's structure and ground state.", "Another structure of this formula, one built by analogy with a form of BaSm₂ZnO₅, in space group Pnma, lies 13 meV per atom below the crystal.", "The gap depends on the magnetic order: on the k-points of the final runs in r²SCAN, an order with opposed spins at +10.2 meV per Am has a gap about 0.3 eV wider than the given order's.", "A distortion to a lower symmetry shifts atoms by up to 0.06 Å, which is averaged out in the structure that is given."], "on_the_method": {"known_error": "Our tests don't cover a spectrum that fails its checks."}}, "run_times": {"this_property": ["HSE06 single point with band energies, 2 runs (18 atoms, 3×3×3 k-mesh, bands at 5 k-points, spin-polarised): 7.2 to 22 min each on 16 vCPUs (Intel Xeon).", "PBEsol+U single point, 2 runs (18 atoms, 16 k-points, spin-polarised): 19 to 35 s each on 4 vCPUs (Intel Xeon).", "PBEsol+U search for the lowest filling of the orbitals (18 atoms, 16 k-points, spin-polarised, light settings): 4.1 min on 4 vCPUs (Intel Xeon).", "r²SCAN single point with independent-particle optics, 2 runs (18 atoms, 144 k-points, spin-polarised): 56 s (1 k-point for the optics, 80 empty bands) and 12 min (114 empty bands, k·p interpolation between the k-points) on 16 vCPUs (Intel Xeon).", "Together these used 11 vCPU-hours."]}}